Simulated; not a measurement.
{"material": "amorphous Al₀.₆P₀.₄O₁.₃₈N₀.₃₅ on GaN", "family": "amorphous insulators on GaN and silicon carbide", "design": {"channel": "GaN", "host": "Al", "guest": "P", "share": 0.4, "nitrogen": 0.2}, "what": "one periodic stack of amorphous Al₀.₆P₀.₄O₁.₃₈N₀.₃₅ and GaN(0001), with two interfaces", "formula": "Al27Ga120H18N137O69P18", "method": "Quenched from the melt with the learned potential PET-MAD, and partly relaxed in r²SCAN with the channel's inner planes held. The barriers use this stack's line-up, HSE06 edges for the channel, and dielectric-dependent PBE0 edges for the vibrating glass. The channel is two mirrored halves, whose backs are capped with hydrogen and face each other across a gap.", "check_against_measurements": {"summary": "Barriers for holes were compared with 18 photoemission values from three groups, mostly of simple oxides on GaN. A change of insulator within one group's values was 0.63 eV off, against 1.03 eV for predicting no change, but among the metal oxides alone it was hardly better than predicting no change. Barriers for electrons failed the same check (1.6 eV off, no better than no change), and oxynitrides, the interface's own dipole and the other properties are unchecked.", "properties": {"barrier for holes": {"bar": "missed, with an error in a change of 0.63 eV, where 0.5 was allowed and predicting no change gives 1.03", "least_change_taken_as_resolved": "0.65 eV"}}, "failed": {"barrier for electrons": "an error in a change of 1.63 eV, against a bar of 0.50 and 1.60 for predicting no change"}}, "known_limit": "Against 12 measured cases on GaN and SiC, ten of this method's conduction edges were within about 0.8 eV, as often high as low. MgO's was about 3 eV too low, and that of an oxide of Al and Ti 1.5 eV too high. So a change in the barrier for electrons between insulators was no better than predicting none.", "caveats": ["By our own rule, a cell is partly crystallised if its cations' strongest Bragg peak is over half a perfect crystal's. Glassy ones have 0.15 to 0.4 of it, and some lie between.", "The hybrid's gaps of these glasses can miss those of real films by about 2 eV either way. Silica's is 9.9 eV against a measured 8.9 (Afanas'ev and Stesmans, 2000), and MgO's barriers on GaN are 2.3 eV for holes and 0.1 for electrons, against a measured 1.2 and 2.8 (Supardan and colleagues, 2019)."], "against_photoemission": "This very pair wasn't compared. In the check's Al₂O₃ on GaN, the insulator's conduction edge over the channel's valence edge is 0.13 eV above the median of 3 series of measurements (whose values span 0.8 eV), and the barrier for holes is within 0.1 eV of the median of 2 series of measurements (whose values span 0.8 eV). In the check's Al₀.₆₄Ti₀.₃₆O₁.₆₈ on GaN, the insulator's conduction edge over the channel's valence edge is 1.55 eV above one group's measured value, and the barrier for holes is 0.66 eV above one group's measured value. Nitrogen moves the valence edge, and this design may miss by another amount.", "quench_ps": 13.8, "partly_crystallised": false, "strongest_bragg_peak_of_the_cations": 0.203, "barriers_ev": {"electrons": 3.514, "holes": 0.698}, "r2scan_gap_at_one_k_point_ev": 0.067, "largest_force_left_ev_angstrom": 0.149, "structure_from_learned_potential": {"lattice_angstrom": [[9.567, 5.524, 0.0], [-9.567, 5.524, 0.0], [0.0, 0.0, 46.412]], "sites_fractional": [["Ga", 0.0015, 0.5126, 0.6084], ["Ga", 0.1825, 0.8426, 0.6051], ["Ga", 0.0107, 0.0044, 0.605], ["Ga", 0.1784, 0.3409, 0.6044], ["Ga", 0.341, 0.6697, 0.6038], ["Ga", 0.3494, 0.1738, 0.6031], ["Ga", 0.5071, 0.4965, 0.6047], ["Ga", 0.6711, 0.8327, 0.6025], ["Ga", 0.5159, 0.0012, 0.6034], ["Ga", 0.6817, 0.3333, 0.6017], ["Ga", 0.8398, 0.6769, 0.6066], ["Ga", 0.8472, 0.1781, 0.6062], ["N", 0.1721, 0.6706, 0.592], ["N", 0.3465, 0.003, 0.5902], ["N", 0.1792, 0.1717, 0.5901], ["N", 0.3435, 0.5047, 0.5905], ["N", 0.505, 0.8328, 0.5893], ["N", 0.5156, 0.3369, 0.5891], ["N", 0.6704, 0.6652, 0.5904], ["N", 0.8412, 0.0035, 0.5914], ["N", 0.6774, 0.1646, 0.5891], ["N", 0.8393, 0.5115, 0.5905], ["N", 0.0121, 0.8383, 0.592], ["N", 0.0099, 0.3467, 0.592], ["Ga", 0.1663, 0.6663, 0.5495], ["Ga", 0.3346, 1.0, 0.5486], ["Ga", 0.1682, 0.1673, 0.5486], ["Ga", 0.3345, 0.5003, 0.5487], ["Ga", 0.5001, 0.833, 0.5479], ["Ga", 0.5019, 0.334, 0.5479], ["Ga", 0.667, 0.6655, 0.5487], ["Ga", 0.8347, 0.0012, 0.5492], ["Ga", 0.6679, 0.1659, 0.5479], ["Ga", 0.8348, 0.5026, 0.5489], ["Ga", 0.0015, 0.8338, 0.5494], ["Ga", 0.001, 0.3357, 0.5497], ["N", 0.0, 0.5, 0.5348], ["N", 0.1667, 0.8333, 0.5348], ["N", 0.0, 0.0, 0.5348], ["N", 0.1667, 0.3333, 0.5348], ["N", 0.3333, 0.6667, 0.5348], ["N", 0.3333, 0.1667, 0.5348], ["N", 0.5, 0.5, 0.5348], ["N", 0.6667, 0.8333, 0.5348], ["N", 0.5, 0.0, 0.5348], ["N", 0.6667, 0.3333, 0.5348], ["N", 0.8333, 0.6667, 0.5348], ["N", 0.8333, 0.1667, 0.5348], ["Ga", 0.0, 0.5, 0.4926], ["Ga", 0.1667, 0.8333, 0.4926], ["Ga", 0.0, 0.0, 0.4926], ["Ga", 0.1667, 0.3333, 0.4926], ["Ga", 0.3333, 0.6667, 0.4926], ["Ga", 0.3333, 0.1667, 0.4926], ["Ga", 0.5, 0.5, 0.4926], ["Ga", 0.6667, 0.8333, 0.4926], ["Ga", 0.5, 0.0, 0.4926], ["Ga", 0.6667, 0.3333, 0.4926], ["Ga", 0.8333, 0.6667, 0.4926], ["Ga", 0.8333, 0.1667, 0.4926], ["N", 0.1667, 0.6667, 0.4788], ["N", 0.3333, 1.0, 0.4788], ["N", 0.1667, 0.1667, 0.4788], ["N", 0.3333, 0.5, 0.4788], ["N", 0.5, 0.8333, 0.4788], ["N", 0.5, 0.3333, 0.4788], ["N", 0.6667, 0.6667, 0.4788], ["N", 0.8333, 1.0, 0.4788], ["N", 0.6667, 0.1667, 0.4788], ["N", 0.8333, 0.5, 0.4788], ["N", 0.0, 0.8333, 0.4788], ["N", 1.0, 0.3333, 0.4788], ["Ga", 0.1667, 0.6667, 0.4367], ["Ga", 0.3333, 1.0, 0.4367], ["Ga", 0.1667, 0.1667, 0.4367], ["Ga", 0.3333, 0.5, 0.4367], ["Ga", 0.5, 0.8333, 0.4367], ["Ga", 0.5, 0.3333, 0.4367], ["Ga", 0.6667, 0.6667, 0.4367], ["Ga", 0.8333, 1.0, 0.4367], ["Ga", 0.6667, 0.1667, 0.4367], ["Ga", 0.8333, 0.5, 0.4367], ["Ga", 0.0, 0.8333, 0.4367], ["Ga", 1.0, 0.3333, 0.4367], ["N", 0.0, 0.5, 0.4229], ["N", 0.1667, 0.8333, 0.4229], ["N", 0.0, 0.0, 0.4229], ["N", 0.1667, 0.3333, 0.4229], ["N", 0.3333, 0.6667, 0.4229], ["N", 0.3333, 0.1667, 0.4229], ["N", 0.5, 0.5, 0.4229], ["N", 0.6667, 0.8333, 0.4229], ["N", 0.5, 0.0, 0.4229], ["N", 0.6667, 0.3333, 0.4229], ["N", 0.8333, 0.6667, 0.4229], ["N", 0.8333, 0.1667, 0.4229], ["Ga", 0.0, 0.5, 0.3807], ["Ga", 0.1667, 0.8333, 0.3807], ["Ga", 0.0, 0.0, 0.3807], ["Ga", 0.1667, 0.3333, 0.3807], ["Ga", 0.3333, 0.6667, 0.3807], ["Ga", 0.3333, 0.1667, 0.3807], ["Ga", 0.5, 0.5, 0.3807], ["Ga", 0.6667, 0.8333, 0.3807], ["Ga", 0.5, 0.0, 0.3807], ["Ga", 0.6667, 0.3333, 0.3807], ["Ga", 0.8333, 0.6667, 0.3807], ["Ga", 0.8333, 0.1667, 0.3807], ["N", 0.1667, 0.6667, 0.3669], ["N", 0.3333, 1.0, 0.3669], ["N", 0.1667, 0.1667, 0.3669], ["N", 0.3333, 0.5, 0.3669], ["N", 0.5, 0.8333, 0.3669], ["N", 0.5, 0.3333, 0.3669], ["N", 0.6667, 0.6667, 0.3669], ["N", 0.8333, 1.0, 0.3669], ["N", 0.6667, 0.1667, 0.3669], ["N", 0.8333, 0.5, 0.3669], ["N", 0.0, 0.8333, 0.3669], ["N", 1.0, 0.3333, 0.3669], ["H", 0.3333, 1.0, 0.3449], ["H", 0.1667, 0.1667, 0.3449], ["H", 0.3333, 0.5, 0.3449], ["H", 0.5, 0.8333, 0.3449], ["H", 0.6667, 0.6667, 0.3449], ["H", 0.6667, 0.1667, 0.3449], ["H", 0.8333, 0.5, 0.3449], ["H", 0.0, 0.8333, 0.3449], ["H", 1.0, 0.3333, 0.3449], ["Ga", 0.9962, 0.503, 0.0016], ["Ga", 0.1603, 0.8235, 0.9952], ["Ga", 0.0067, 0.0035, 0.0001], ["Ga", 0.1588, 0.3351, 0.0018], ["Ga", 0.3272, 0.6631, 0.9977], ["Ga", 0.3266, 0.1637, 0.0058], ["Ga", 0.4916, 0.4977, 0.998], ["Ga", 0.6656, 0.8304, 0.999], ["Ga", 0.5004, 0.0001, 0.0037], ["Ga", 0.6671, 0.3321, 0.0024], ["Ga", 0.8239, 0.6606, 0.9995], ["Ga", 0.8306, 0.1674, 0.0023], ["N", 0.1652, 0.667, 0.0142], ["N", 0.3264, 0.995, 0.0125], ["N", 0.1658, 0.1717, 0.0158], ["N", 0.3296, 0.4999, 0.0139], ["N", 0.4975, 0.8302, 0.013], ["N", 0.4973, 0.3313, 0.0126], ["N", 0.6583, 0.6603, 0.0138], ["N", 0.8367, 0.002, 0.0126], ["N", 0.6669, 0.1679, 0.0165], ["N", 0.8274, 0.4999, 0.0152], ["N", 0.9966, 0.8298, 0.0115], ["N", 0.9927, 0.3332, 0.0154], ["Ga", 0.1674, 0.6672, 0.0556], ["Ga", 0.3312, 0.9972, 0.0562], ["Ga", 0.1654, 0.1675, 0.0575], ["Ga", 0.3335, 0.501, 0.0556], ["Ga", 0.4994, 0.831, 0.0556], ["Ga", 0.5009, 0.3351, 0.0563], ["Ga", 0.6656, 0.6655, 0.0556], ["Ga", 0.8337, 0.9999, 0.0557], ["Ga", 0.6677, 0.1675, 0.0577], ["Ga", 0.8334, 0.5008, 0.0566], ["Ga", 0.0, 0.8321, 0.0548], ["Ga", 0.9992, 0.3338, 0.0568], ["N", 0.0, 0.5, 0.0697], ["N", 0.1667, 0.8333, 0.0697], ["N", 0.0, 0.0, 0.0697], ["N", 0.1667, 0.3333, 0.0697], ["N", 0.3333, 0.6667, 0.0697], ["N", 0.3333, 0.1667, 0.0697], ["N", 0.5, 0.5, 0.0697], ["N", 0.6667, 0.8333, 0.0697], ["N", 0.5, 0.0, 0.0697], ["N", 0.6667, 0.3333, 0.0697], ["N", 0.8333, 0.6667, 0.0697], ["N", 0.8333, 0.1667, 0.0697], ["Ga", 0.0, 0.5, 0.1119], ["Ga", 0.1667, 0.8333, 0.1119], ["Ga", 0.0, 0.0, 0.1119], ["Ga", 0.1667, 0.3333, 0.1119], ["Ga", 0.3333, 0.6667, 0.1119], ["Ga", 0.3333, 0.1667, 0.1119], ["Ga", 0.5, 0.5, 0.1119], ["Ga", 0.6667, 0.8333, 0.1119], ["Ga", 0.5, 0.0, 0.1119], ["Ga", 0.6667, 0.3333, 0.1119], ["Ga", 0.8333, 0.6667, 0.1119], ["Ga", 0.8333, 0.1667, 0.1119], ["N", 0.1667, 0.6667, 0.1257], ["N", 0.3333, 1.0, 0.1257], ["N", 0.1667, 0.1667, 0.1257], ["N", 0.3333, 0.5, 0.1257], ["N", 0.5, 0.8333, 0.1257], ["N", 0.5, 0.3333, 0.1257], ["N", 0.6667, 0.6667, 0.1257], ["N", 0.8333, 1.0, 0.1257], ["N", 0.6667, 0.1667, 0.1257], ["N", 0.8333, 0.5, 0.1257], ["N", 0.0, 0.8333, 0.1257], ["N", 1.0, 0.3333, 0.1257], ["Ga", 0.1667, 0.6667, 0.1679], ["Ga", 0.3333, 1.0, 0.1679], ["Ga", 0.1667, 0.1667, 0.1679], ["Ga", 0.3333, 0.5, 0.1679], ["Ga", 0.5, 0.8333, 0.1679], ["Ga", 0.5, 0.3333, 0.1679], ["Ga", 0.6667, 0.6667, 0.1679], ["Ga", 0.8333, 1.0, 0.1679], ["Ga", 0.6667, 0.1667, 0.1679], ["Ga", 0.8333, 0.5, 0.1679], ["Ga", 0.0, 0.8333, 0.1679], ["Ga", 1.0, 0.3333, 0.1679], ["N", 0.0, 0.5, 0.1817], ["N", 0.1667, 0.8333, 0.1817], ["N", 0.0, 0.0, 0.1817], ["N", 0.1667, 0.3333, 0.1817], ["N", 0.3333, 0.6667, 0.1817], ["N", 0.3333, 0.1667, 0.1817], ["N", 0.5, 0.5, 0.1817], ["N", 0.6667, 0.8333, 0.1817], ["N", 0.5, 0.0, 0.1817], ["N", 0.6667, 0.3333, 0.1817], ["N", 0.8333, 0.6667, 0.1817], ["N", 0.8333, 0.1667, 0.1817], ["Ga", 0.0, 0.5, 0.2238], ["Ga", 0.1667, 0.8333, 0.2238], ["Ga", 0.0, 0.0, 0.2238], ["Ga", 0.1667, 0.3333, 0.2238], ["Ga", 0.3333, 0.6667, 0.2238], ["Ga", 0.3333, 0.1667, 0.2238], ["Ga", 0.5, 0.5, 0.2238], ["Ga", 0.6667, 0.8333, 0.2238], ["Ga", 0.5, 0.0, 0.2238], ["Ga", 0.6667, 0.3333, 0.2238], ["Ga", 0.8333, 0.6667, 0.2238], ["Ga", 0.8333, 0.1667, 0.2238], ["N", 0.1667, 0.6667, 0.2376], ["N", 0.3333, 1.0, 0.2376], ["N", 0.1667, 0.1667, 0.2376], ["N", 0.3333, 0.5, 0.2376], ["N", 0.5, 0.8333, 0.2376], ["N", 0.5, 0.3333, 0.2376], ["N", 0.6667, 0.6667, 0.2376], ["N", 0.8333, 1.0, 0.2376], ["N", 0.6667, 0.1667, 0.2376], ["N", 0.8333, 0.5, 0.2376], ["N", 0.0, 0.8333, 0.2376], ["N", 1.0, 0.3333, 0.2376], ["H", 0.3333, 1.0, 0.2596], ["H", 0.1667, 0.1667, 0.2596], ["H", 0.3333, 0.5, 0.2596], ["H", 0.5, 0.8333, 0.2596], ["H", 0.6667, 0.6667, 0.2596], ["H", 0.6667, 0.1667, 0.2596], ["H", 0.8333, 0.5, 0.2596], ["H", 0.0, 0.8333, 0.2596], ["H", 1.0, 0.3333, 0.2596], ["O", 0.7653, 0.5536, 0.8541], ["O", 0.7831, 0.315, 0.6342], ["N", 0.0522, 0.2854, 0.8648], ["O", 0.0611, 0.8063, 0.6952], ["O", 0.6082, 0.4203, 0.7823], ["O", 0.7168, 0.0809, 0.6976], ["Al", 0.8737, 0.5201, 0.8335], ["O", 0.283, 0.9514, 0.7239], ["N", 0.0054, 0.0751, 0.8303], ["O", 0.9535, 0.4823, 0.9635], ["Al", 0.0145, 0.5092, 0.8969], ["N", 0.2802, 0.9151, 0.8195], ["N", 0.9659, 0.5651, 0.6477], ["O", 0.7007, 0.4135, 0.6703], ["O", 0.1079, 0.4164, 0.9152], ["O", 0.7854, 0.619, 0.9603], ["O", 0.4717, 0.8118, 0.6867], ["P", 0.2625, 0.7409, 0.9395], ["O", 0.5535, 0.0543, 0.9665], ["Al", 0.1, 0.4451, 0.8428], ["N", 0.182, 0.6846, 0.9075], ["N", 0.7111, 0.7231, 0.902], ["O", 0.9042, 0.1644, 0.6441], ["O", 0.6489, 0.635, 0.6788], ["Al", 0.4713, 0.3977, 0.9262], ["O", 0.4842, 0.117, 0.7939], ["N", 0.517, 0.7311, 0.7844], ["Al", 0.5198, 0.965, 0.9042], ["O", 0.0684, 0.7856, 0.7487], ["Al", 0.1531, 0.2836, 0.8948], ["O", 0.8407, 0.7681, 0.6412], ["Al", 0.2983, 0.9251, 0.8582], ["O", 0.9959, 0.0606, 0.7738], ["N", 0.299, 0.6373, 0.9573], ["Al", 0.3223, 0.6892, 0.8795], ["P", 0.9551, 0.9834, 0.8024], ["O", 0.3936, 0.3307, 0.6905], ["N", 0.0092, 0.6634, 0.8083], ["O", 0.8076, 0.5522, 0.7498], ["O", 0.4005, 0.8748, 0.9314], ["Al", 0.1032, 0.7214, 0.6685], ["O", 0.3234, 0.4048, 0.9124], ["O", 0.9149, 0.1773, 0.7336], ["O", 0.0352, 0.1845, 0.6874], ["O", 0.1219, 0.3427, 0.9635], ["O", 0.01, 0.4875, 0.7652], ["P", 0.7282, 0.7648, 0.6624], ["O", 0.2258, 0.285, 0.7405], ["Al", 0.7539, 0.5925, 0.8886], ["Al", 0.6351, 0.9404, 0.6717], ["Al", 0.3445, 0.4203, 0.666], ["N", 0.17, 0.9857, 0.9139], ["O", 0.6963, 0.8274, 0.9616], ["Al", 0.9774, 0.3549, 0.9437], ["O", 0.9472, 0.8674, 0.9356], ["O", 0.1092, 0.8243, 0.8554], ["P", 0.1024, 0.8206, 0.8208], ["N", 0.3638, 0.8489, 0.7749], ["Al", 0.7622, 0.7504, 0.94], ["O", 0.9162, 0.6325, 0.9095], ["Al", 0.6796, 0.9355, 0.8302], ["Al", 0.8939, 0.2114, 0.697], ["P", 0.3432, 0.6773, 0.6765], ["Al", 0.7156, 0.0784, 0.7389], ["P", 0.387, 0.7231, 0.7669], ["O", 0.4409, 0.2057, 0.7391], ["O", 0.5325, 0.041, 0.7357], ["Al", 0.0602, 0.1432, 0.7402], ["O", 0.0447, 0.1322, 0.9201], ["P", 0.6652, 0.1727, 0.9492], ["O", 0.5368, 0.9931, 0.6436], ["Al", 0.3884, 0.3303, 0.7288], ["P", 0.0686, 0.0209, 0.9334], ["P", 0.6748, 0.809, 0.7748], ["P", 0.4215, 0.9602, 0.8006], ["Al", 0.9803, 0.6245, 0.7671], ["O", 0.6482, 0.4613, 0.9158], ["N", 0.7768, 0.8933, 0.802], ["O", 0.4374, 0.4607, 0.9597], ["O", 0.5498, 0.4907, 0.7366], ["P", 0.8365, 0.418, 0.6608], ["O", 0.226, 0.8669, 0.6457], ["O", 0.3444, 0.5489, 0.6879], ["O", 0.8135, 0.1916, 0.9589], ["N", 0.1588, 0.7848, 0.9558], ["P", 0.1183, 0.887, 0.7235], ["O", 0.461, 0.6791, 0.8958], ["Al", 0.9087, 0.3388, 0.7849], ["O", 0.3325, 0.6623, 0.6433], ["O", 0.7991, 0.1048, 0.8429], ["P", 0.4389, 0.0872, 0.7213], ["O", 0.6536, 0.9241, 0.9018], ["O", 0.6721, 0.3127, 0.9598], ["O", 0.6285, 0.1405, 0.9179], ["O", 0.3968, 0.2132, 0.9239], ["O", 0.2465, 0.1973, 0.8804], ["O", 0.41, 0.8728, 0.8735], ["O", 0.6343, 0.8013, 0.8557], ["O", 0.7449, 0.2129, 0.7673], ["P", 0.0482, 0.1812, 0.6545], ["O", 0.7023, 0.9112, 0.7498], ["Al", 0.3974, 0.0167, 0.6571], ["O", 0.7158, 0.6915, 0.7678], ["Al", 0.5091, 0.3017, 0.6683], ["N", 0.4651, 0.1264, 0.6886], ["O", 0.7793, 0.9017, 0.6795], ["O", 0.9843, 0.498, 0.8593], ["O", 0.5317, 0.9497, 0.8194], ["O", 0.8947, 0.3637, 0.6845], ["Al", 0.2711, 0.4701, 0.942], ["Al", 0.8078, 0.4869, 0.9382], ["Al", 0.6416, 0.275, 0.7868], ["O", 0.6286, 0.8001, 0.6413], ["O", 0.2131, 0.6777, 0.6874], ["O", 0.4752, 0.4343, 0.6419], ["O", 0.8684, 0.3856, 0.9175], ["O", 0.3822, 0.0751, 0.8802], ["N", 0.0053, 0.3135, 0.8138], ["N", 0.1794, 0.3254, 0.6447], ["Al", 0.0752, 0.7862, 0.9205], ["O", 0.2577, 0.5889, 0.8499], ["O", 0.1158, 0.0587, 0.9653], ["P", 0.6182, 0.7813, 0.8885], ["O", 0.7925, 0.376, 0.8091], ["P", 0.9631, 0.1908, 0.838], ["N", 0.0292, 0.8915, 0.805], ["P", 0.6658, 0.5327, 0.7585], ["P", 0.3013, 0.1237, 0.8991], ["O", 0.082, 0.0011, 0.7254], ["O", 0.4201, 0.1708, 0.639], ["O", 0.0532, 0.0516, 0.6438]]}, "structure_after_r2scan": {"lattice_angstrom": [[9.567, 5.524, 0.0], [-9.567, 5.524, 0.0], [0.0, 0.0, 46.412]], "sites_fractional": [["Ga", 0.9983, 0.5111, 0.6084], ["Ga", 0.1795, 0.8408, 0.605], ["Ga", 0.0088, 0.0041, 0.6049], ["Ga", 0.175, 0.339, 0.6045], ["Ga", 0.3381, 0.6679, 0.604], ["Ga", 0.3471, 0.1723, 0.6029], ["Ga", 0.5038, 0.4946, 0.605], ["Ga", 0.6687, 0.8314, 0.6024], ["Ga", 0.5134, 0.9999, 0.6034], ["Ga", 0.6791, 0.332, 0.6016], ["Ga", 0.8373, 0.6759, 0.6064], ["Ga", 0.8441, 0.176, 0.6059], ["N", 0.1698, 0.6691, 0.5921], ["N", 0.3443, 0.0016, 0.5902], ["N", 0.1772, 0.1705, 0.5902], ["N", 0.3407, 0.503, 0.5907], ["N", 0.5026, 0.8312, 0.5895], ["N", 0.5132, 0.3358, 0.5893], ["N", 0.6678, 0.6639, 0.5906], ["N", 0.8392, 0.002, 0.5914], ["N", 0.6751, 0.1634, 0.5891], ["N", 0.8371, 0.5103, 0.5906], ["N", 0.0096, 0.8376, 0.5921], ["N", 0.0069, 0.3451, 0.5921], ["Ga", 0.166, 0.6661, 0.5495], ["Ga", 0.3345, 0.9999, 0.5486], ["Ga", 0.168, 0.1673, 0.5487], ["Ga", 0.3343, 0.5002, 0.5489], ["Ga", 0.4998, 0.8329, 0.5481], ["Ga", 0.5018, 0.3341, 0.548], ["Ga", 0.6666, 0.6652, 0.5488], ["Ga", 0.8344, 0.001, 0.5492], ["Ga", 0.6677, 0.1656, 0.5479], ["Ga", 0.8346, 0.5024, 0.5489], ["Ga", 0.0012, 0.8338, 0.5494], ["Ga", 0.0007, 0.3357, 0.5498], ["N", 0.0, 0.5, 0.5348], ["N", 0.1667, 0.8333, 0.5348], ["N", 0.0, 0.0, 0.5348], ["N", 0.1667, 0.3333, 0.5348], ["N", 0.3333, 0.6667, 0.5348], ["N", 0.3333, 0.1667, 0.5348], ["N", 0.5, 0.5, 0.5348], ["N", 0.6667, 0.8333, 0.5348], ["N", 0.5, 0.0, 0.5348], ["N", 0.6667, 0.3333, 0.5348], ["N", 0.8333, 0.6667, 0.5348], ["N", 0.8333, 0.1667, 0.5348], ["Ga", 0.0, 0.5, 0.4926], ["Ga", 0.1667, 0.8333, 0.4926], ["Ga", 0.0, 0.0, 0.4926], ["Ga", 0.1667, 0.3333, 0.4926], ["Ga", 0.3333, 0.6667, 0.4926], ["Ga", 0.3333, 0.1667, 0.4926], ["Ga", 0.5, 0.5, 0.4926], ["Ga", 0.6667, 0.8333, 0.4926], ["Ga", 0.5, 0.0, 0.4926], ["Ga", 0.6667, 0.3333, 0.4926], ["Ga", 0.8333, 0.6667, 0.4926], ["Ga", 0.8333, 0.1667, 0.4926], ["N", 0.1667, 0.6667, 0.4788], ["N", 0.3333, 1.0, 0.4788], ["N", 0.1667, 0.1667, 0.4788], ["N", 0.3333, 0.5, 0.4788], ["N", 0.5, 0.8333, 0.4788], ["N", 0.5, 0.3333, 0.4788], ["N", 0.6667, 0.6667, 0.4788], ["N", 0.8333, 1.0, 0.4788], ["N", 0.6667, 0.1667, 0.4788], ["N", 0.8333, 0.5, 0.4788], ["N", 0.0, 0.8333, 0.4788], ["N", 1.0, 0.3333, 0.4788], ["Ga", 0.1667, 0.6667, 0.4367], ["Ga", 0.3333, 1.0, 0.4367], ["Ga", 0.1667, 0.1667, 0.4367], ["Ga", 0.3333, 0.5, 0.4367], ["Ga", 0.5, 0.8333, 0.4367], ["Ga", 0.5, 0.3333, 0.4367], ["Ga", 0.6667, 0.6667, 0.4367], ["Ga", 0.8333, 1.0, 0.4367], ["Ga", 0.6667, 0.1667, 0.4367], ["Ga", 0.8333, 0.5, 0.4367], ["Ga", 0.0, 0.8333, 0.4367], ["Ga", 1.0, 0.3333, 0.4367], ["N", 0.0, 0.5, 0.4229], ["N", 0.1667, 0.8333, 0.4229], ["N", 0.0, 0.0, 0.4229], ["N", 0.1667, 0.3333, 0.4229], ["N", 0.3333, 0.6667, 0.4229], ["N", 0.3333, 0.1667, 0.4229], ["N", 0.5, 0.5, 0.4229], ["N", 0.6667, 0.8333, 0.4229], ["N", 0.5, 0.0, 0.4229], ["N", 0.6667, 0.3333, 0.4229], ["N", 0.8333, 0.6667, 0.4229], ["N", 0.8333, 0.1667, 0.4229], ["Ga", 0.0, 0.5, 0.3807], ["Ga", 0.1667, 0.8333, 0.3807], ["Ga", 0.0, 0.0, 0.3807], ["Ga", 0.1667, 0.3333, 0.3807], ["Ga", 0.3333, 0.6667, 0.3807], ["Ga", 0.3333, 0.1667, 0.3807], ["Ga", 0.5, 0.5, 0.3807], ["Ga", 0.6667, 0.8333, 0.3807], ["Ga", 0.5, 0.0, 0.3807], ["Ga", 0.6667, 0.3333, 0.3807], ["Ga", 0.8333, 0.6667, 0.3807], ["Ga", 0.8333, 0.1667, 0.3807], ["N", 0.1667, 0.6667, 0.3669], ["N", 0.3333, 1.0, 0.3669], ["N", 0.1667, 0.1667, 0.3669], ["N", 0.3333, 0.5, 0.3669], ["N", 0.5, 0.8333, 0.3669], ["N", 0.5, 0.3333, 0.3669], ["N", 0.6667, 0.6667, 0.3669], ["N", 0.8333, 1.0, 0.3669], ["N", 0.6667, 0.1667, 0.3669], ["N", 0.8333, 0.5, 0.3669], ["N", 0.0, 0.8333, 0.3669], ["N", 1.0, 0.3333, 0.3669], ["H", 0.3333, 1.0, 0.3449], ["H", 0.1667, 0.1667, 0.3449], ["H", 0.3333, 0.5, 0.3449], ["H", 0.5, 0.8333, 0.3449], ["H", 0.6667, 0.6667, 0.3449], ["H", 0.6667, 0.1667, 0.3449], ["H", 0.8333, 0.5, 0.3449], ["H", 0.0, 0.8333, 0.3449], ["H", 1.0, 0.3333, 0.3449], ["Ga", 0.9934, 0.502, 0.0011], ["Ga", 0.1555, 0.8224, 0.9952], ["Ga", 0.0016, 0.0018, 0.0003], ["Ga", 0.1568, 0.3349, 0.0011], ["Ga", 0.3238, 0.663, 0.9971], ["Ga", 0.3254, 0.164, 0.0052], ["Ga", 0.4891, 0.4977, 0.9979], ["Ga", 0.6623, 0.8298, 0.9992], ["Ga", 0.4983, 0.9993, 0.0035], ["Ga", 0.6646, 0.331, 0.0022], ["Ga", 0.8204, 0.6591, 0.9992], ["Ga", 0.8286, 0.1671, 0.0017], ["N", 0.1621, 0.6661, 0.014], ["N", 0.3246, 0.9949, 0.0123], ["N", 0.1637, 0.1708, 0.0153], ["N", 0.3267, 0.5, 0.0136], ["N", 0.4943, 0.8292, 0.0131], ["N", 0.4957, 0.3314, 0.0127], ["N", 0.6561, 0.6599, 0.0139], ["N", 0.8333, 0.0018, 0.0128], ["N", 0.6652, 0.1677, 0.0163], ["N", 0.8249, 0.499, 0.015], ["N", 0.993, 0.829, 0.0117], ["N", 0.9906, 0.3326, 0.0152], ["Ga", 0.1669, 0.6669, 0.0554], ["Ga", 0.3309, 0.9973, 0.0559], ["Ga", 0.1653, 0.1678, 0.0571], ["Ga", 0.333, 0.5011, 0.0553], ["Ga", 0.4988, 0.8307, 0.0554], ["Ga", 0.5007, 0.3351, 0.0561], ["Ga", 0.6654, 0.6654, 0.0555], ["Ga", 0.8332, 0.0, 0.0556], ["Ga", 0.6676, 0.1675, 0.0574], ["Ga", 0.8331, 0.5007, 0.0564], ["Ga", 0.9993, 0.8317, 0.0547], ["Ga", 0.9988, 0.3337, 0.0565], ["N", 0.0, 0.5, 0.0697], ["N", 0.1667, 0.8333, 0.0697], ["N", 0.0, 0.0, 0.0697], ["N", 0.1667, 0.3333, 0.0697], ["N", 0.3333, 0.6667, 0.0697], ["N", 0.3333, 0.1667, 0.0697], ["N", 0.5, 0.5, 0.0697], ["N", 0.6667, 0.8333, 0.0697], ["N", 0.5, 0.0, 0.0697], ["N", 0.6667, 0.3333, 0.0697], ["N", 0.8333, 0.6667, 0.0697], ["N", 0.8333, 0.1667, 0.0697], ["Ga", 0.0, 0.5, 0.1119], ["Ga", 0.1667, 0.8333, 0.1119], ["Ga", 0.0, 0.0, 0.1119], ["Ga", 0.1667, 0.3333, 0.1119], ["Ga", 0.3333, 0.6667, 0.1119], ["Ga", 0.3333, 0.1667, 0.1119], ["Ga", 0.5, 0.5, 0.1119], ["Ga", 0.6667, 0.8333, 0.1119], ["Ga", 0.5, 0.0, 0.1119], ["Ga", 0.6667, 0.3333, 0.1119], ["Ga", 0.8333, 0.6667, 0.1119], ["Ga", 0.8333, 0.1667, 0.1119], ["N", 0.1667, 0.6667, 0.1257], ["N", 0.3333, 1.0, 0.1257], ["N", 0.1667, 0.1667, 0.1257], ["N", 0.3333, 0.5, 0.1257], ["N", 0.5, 0.8333, 0.1257], ["N", 0.5, 0.3333, 0.1257], ["N", 0.6667, 0.6667, 0.1257], ["N", 0.8333, 1.0, 0.1257], ["N", 0.6667, 0.1667, 0.1257], ["N", 0.8333, 0.5, 0.1257], ["N", 0.0, 0.8333, 0.1257], ["N", 1.0, 0.3333, 0.1257], ["Ga", 0.1667, 0.6667, 0.1679], ["Ga", 0.3333, 1.0, 0.1679], ["Ga", 0.1667, 0.1667, 0.1679], ["Ga", 0.3333, 0.5, 0.1679], ["Ga", 0.5, 0.8333, 0.1679], ["Ga", 0.5, 0.3333, 0.1679], ["Ga", 0.6667, 0.6667, 0.1679], ["Ga", 0.8333, 1.0, 0.1679], ["Ga", 0.6667, 0.1667, 0.1679], ["Ga", 0.8333, 0.5, 0.1679], ["Ga", 0.0, 0.8333, 0.1679], ["Ga", 1.0, 0.3333, 0.1679], ["N", 0.0, 0.5, 0.1817], ["N", 0.1667, 0.8333, 0.1817], ["N", 0.0, 0.0, 0.1817], ["N", 0.1667, 0.3333, 0.1817], ["N", 0.3333, 0.6667, 0.1817], ["N", 0.3333, 0.1667, 0.1817], ["N", 0.5, 0.5, 0.1817], ["N", 0.6667, 0.8333, 0.1817], ["N", 0.5, 0.0, 0.1817], ["N", 0.6667, 0.3333, 0.1817], ["N", 0.8333, 0.6667, 0.1817], ["N", 0.8333, 0.1667, 0.1817], ["Ga", 0.0, 0.5, 0.2238], ["Ga", 0.1667, 0.8333, 0.2238], ["Ga", 0.0, 0.0, 0.2238], ["Ga", 0.1667, 0.3333, 0.2238], ["Ga", 0.3333, 0.6667, 0.2238], ["Ga", 0.3333, 0.1667, 0.2238], ["Ga", 0.5, 0.5, 0.2238], ["Ga", 0.6667, 0.8333, 0.2238], ["Ga", 0.5, 0.0, 0.2238], ["Ga", 0.6667, 0.3333, 0.2238], ["Ga", 0.8333, 0.6667, 0.2238], ["Ga", 0.8333, 0.1667, 0.2238], ["N", 0.1667, 0.6667, 0.2376], ["N", 0.3333, 1.0, 0.2376], ["N", 0.1667, 0.1667, 0.2376], ["N", 0.3333, 0.5, 0.2376], ["N", 0.5, 0.8333, 0.2376], ["N", 0.5, 0.3333, 0.2376], ["N", 0.6667, 0.6667, 0.2376], ["N", 0.8333, 1.0, 0.2376], ["N", 0.6667, 0.1667, 0.2376], ["N", 0.8333, 0.5, 0.2376], ["N", 0.0, 0.8333, 0.2376], ["N", 1.0, 0.3333, 0.2376], ["H", 0.3333, 1.0, 0.2596], ["H", 0.1667, 0.1667, 0.2596], ["H", 0.3333, 0.5, 0.2596], ["H", 0.5, 0.8333, 0.2596], ["H", 0.6667, 0.6667, 0.2596], ["H", 0.6667, 0.1667, 0.2596], ["H", 0.8333, 0.5, 0.2596], ["H", 0.0, 0.8333, 0.2596], ["H", 1.0, 0.3333, 0.2596], ["O", 0.7488, 0.5477, 0.8541], ["O", 0.7758, 0.3127, 0.6345], ["N", 0.0393, 0.2769, 0.865], ["O", 0.0551, 0.8066, 0.6949], ["O", 0.5931, 0.4159, 0.7825], ["O", 0.7059, 0.0752, 0.6975], ["Al", 0.8559, 0.5136, 0.8334], ["O", 0.2698, 0.9526, 0.7251], ["N", 0.9787, 0.0559, 0.8323], ["O", 0.9456, 0.4779, 0.9633], ["Al", 0.9999, 0.5109, 0.8964], ["N", 0.2689, 0.9074, 0.8194], ["N", 0.9599, 0.5619, 0.6481], ["O", 0.6933, 0.4093, 0.671], ["O", 0.1019, 0.4175, 0.9145], ["O", 0.7774, 0.6142, 0.9602], ["O", 0.4659, 0.8064, 0.6869], ["P", 0.2507, 0.7411, 0.939], ["O", 0.5559, 0.0436, 0.9663], ["Al", 0.0812, 0.4344, 0.843], ["N", 0.1685, 0.6832, 0.9073], ["N", 0.6885, 0.7088, 0.9027], ["O", 0.897, 0.161, 0.6443], ["O", 0.6444, 0.6355, 0.6795], ["Al", 0.4619, 0.3933, 0.9268], ["O", 0.4724, 0.111, 0.7944], ["N", 0.4981, 0.7145, 0.7838], ["Al", 0.5064, 0.9619, 0.9037], ["O", 0.0574, 0.7738, 0.748], ["Al", 0.1435, 0.2806, 0.8949], ["O", 0.8355, 0.7626, 0.6418], ["Al", 0.2859, 0.9205, 0.8584], ["O", 0.9783, 0.06, 0.7755], ["N", 0.2922, 0.6397, 0.9566], ["Al", 0.3058, 0.6833, 0.8791], ["P", 0.9355, 0.9733, 0.8027], ["O", 0.3845, 0.3253, 0.6907], ["N", 0.992, 0.6608, 0.8082], ["O", 0.7917, 0.5451, 0.7499], ["O", 0.3849, 0.878, 0.931], ["Al", 0.0967, 0.7187, 0.6686], ["O", 0.314, 0.3993, 0.9129], ["O", 0.9013, 0.1702, 0.7338], ["O", 0.0269, 0.1806, 0.6876], ["O", 0.1174, 0.3443, 0.9631], ["O", 0.9957, 0.4819, 0.7668], ["P", 0.7256, 0.7646, 0.6627], ["O", 0.2127, 0.2735, 0.7412], ["Al", 0.7372, 0.5835, 0.8887], ["Al", 0.6272, 0.9355, 0.6714], ["Al", 0.3369, 0.4165, 0.6662], ["N", 0.1586, 0.9832, 0.9141], ["O", 0.6907, 0.8251, 0.9619], ["Al", 0.9714, 0.3533, 0.9429], ["O", 0.9335, 0.8601, 0.9335], ["O", 0.0969, 0.8234, 0.8551], ["P", 0.0922, 0.8185, 0.8206], ["N", 0.3554, 0.8441, 0.7744], ["Al", 0.7494, 0.7435, 0.9399], ["O", 0.9036, 0.6257, 0.9089], ["Al", 0.6638, 0.9256, 0.8311], ["Al", 0.8838, 0.2051, 0.6968], ["P", 0.3365, 0.6726, 0.6768], ["Al", 0.7021, 0.0727, 0.7385], ["P", 0.3634, 0.7072, 0.7687], ["O", 0.4351, 0.205, 0.7393], ["O", 0.5189, 0.0339, 0.7358], ["Al", 0.045, 0.1357, 0.741], ["O", 0.029, 0.1267, 0.9193], ["P", 0.6609, 0.1663, 0.9489], ["O", 0.5314, 0.99, 0.6439], ["Al", 0.3757, 0.3244, 0.7289], ["P", 0.0531, 0.0157, 0.9326], ["P", 0.6563, 0.8006, 0.7749], ["P", 0.4117, 0.9541, 0.8002], ["Al", 0.9636, 0.6175, 0.7669], ["O", 0.6377, 0.4519, 0.9161], ["N", 0.7588, 0.8826, 0.8026], ["O", 0.434, 0.4609, 0.9598], ["O", 0.5348, 0.4874, 0.737], ["P", 0.8293, 0.4147, 0.6611], ["O", 0.2209, 0.8634, 0.6457], ["O", 0.3361, 0.5438, 0.6885], ["O", 0.8116, 0.1892, 0.9582], ["N", 0.1453, 0.7812, 0.9558], ["P", 0.1045, 0.8809, 0.7239], ["O", 0.4404, 0.67, 0.8963], ["Al", 0.8917, 0.3301, 0.7852], ["O", 0.3273, 0.6565, 0.6437], ["O", 0.7838, 0.0944, 0.8445], ["P", 0.4269, 0.0829, 0.7217], ["O", 0.635, 0.9131, 0.9029], ["O", 0.6643, 0.3043, 0.9601], ["O", 0.621, 0.1363, 0.9177], ["O", 0.3865, 0.2085, 0.9246], ["O", 0.2376, 0.1942, 0.8808], ["O", 0.3973, 0.8666, 0.8732], ["O", 0.6151, 0.7911, 0.8566], ["O", 0.73, 0.2078, 0.7671], ["P", 0.0407, 0.1778, 0.6548], ["O", 0.6847, 0.9046, 0.7505], ["Al", 0.3913, 0.0137, 0.6568], ["O", 0.7038, 0.688, 0.7675], ["Al", 0.5019, 0.2994, 0.6683], ["N", 0.4532, 0.1203, 0.6888], ["O", 0.7758, 0.9001, 0.6801], ["O", 0.9671, 0.4912, 0.859], ["O", 0.5208, 0.9431, 0.8193], ["O", 0.8863, 0.3586, 0.6847], ["Al", 0.2619, 0.472, 0.9408], ["Al", 0.7964, 0.4798, 0.9382], ["Al", 0.6266, 0.2703, 0.7862], ["O", 0.6274, 0.8012, 0.6415], ["O", 0.2076, 0.6762, 0.6876], ["O", 0.4704, 0.4331, 0.6425], ["O", 0.8596, 0.3817, 0.9173], ["O", 0.3711, 0.0694, 0.8809], ["N", 0.9857, 0.3005, 0.8143], ["N", 0.1729, 0.322, 0.6449], ["Al", 0.0601, 0.7832, 0.9205], ["O", 0.2377, 0.5795, 0.8503], ["O", 0.0953, 0.0524, 0.9646], ["P", 0.5983, 0.7705, 0.8893], ["O", 0.7766, 0.37, 0.809], ["P", 0.9466, 0.1808, 0.8389], ["N", 0.0204, 0.8894, 0.8037], ["P", 0.6509, 0.5279, 0.7586], ["P", 0.2914, 0.1204, 0.8996], ["O", 0.0589, 0.9875, 0.7274], ["O", 0.4152, 0.1688, 0.6392], ["O", 0.0462, 0.0485, 0.644]]}, "definitions": "The barrier for holes is the channel's valence edge less the insulator's, and that for electrons is the insulator's conduction edge less the channel's. By our own rule, the glass's valence edge passes over one filled level for every 20 anions, which in oxides usually puts it 0.2 to 0.7 eV under the highest, and with nitrogen can put it further. Its conduction edge passes over up to as many empty levels that are spread over fewer than ten atoms.", "run_times": ["r²SCAN and HSE06 on the channel's crystal (4 atoms): 11 s on 16 vCPUs (Intel Xeon).", "melt, quench and vibrations of the glass with PET-MAD, 6 runs (123 atoms): 1,930 to 3,199 s each on 4 vCPUs (AMD EPYC).", "r²SCAN relaxation of the glass in the DFT code, 4 runs (123 atoms): 199 to 381 s each on 16 vCPUs (Intel Xeon).", "levels of the glass in the DFT code, once with HSE06 and twice with dielectric-dependent PBE0, 4 runs (123 atoms): 286 to 351 s each on 16 vCPUs (Intel Xeon).", "r²SCAN relaxation of the glass in the DFT code, with no result, 2 runs: 347 to 522 s each on 16 vCPUs (Intel Xeon).", "melt and quench of the insulator on the channel with PET-MAD, 10 runs (299 atoms): 943 to 1,891 s each on 16 vCPUs (AMD EPYC, Intel Xeon).", "r²SCAN relaxation of the stack in the DFT code, 10 runs (389 atoms): 384 to 1,148 s each on 16 vCPUs (Intel Xeon)."]}